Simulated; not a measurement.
{"formula": "BaMo3Se3", "space_group": "P6_3/m", "property": "vacancy", "of": {"defect": "Ba vacancy", "charge": 0}, "method": {"name": "r²SCAN supercell, relaxed in a fixed cell", "program": "dft", "known_error": "In 25 pure metals the vacancy's energy was 0.3 eV from the measured one on average and up to 1.1 eV off; no alloy or metallic compound was checked, and of magnetic compounds only two oxides, whose O vacancies were 0.3 and 0.9 eV too high."}, "notes": ["It is in a supercell of 56 atoms that repeats every 10.1 Å.", "In the compound the chemical potential of Ba is at most its element's, and wherever it is lower, the vacancy costs less by as much."], "structure": {"cell": {"a": 9.037, "c": 4.498}, "sites": [["Ba", "2c", "1/3", "2/3", 0.25], ["Mo", "6h", 0.0351, 0.183, 0.25], ["Se", "6h", 0.3724, 0.3009, 0.25]], "relaxed_in": "r²SCAN", "starting_structure": "a calculated one from the Materials Project"}, "values": {"formation_energy_with_its_atom_put_in_its_element_eV": 2.26, "the_same_with_no_atom_moved_eV": 2.37, "element_as": "bcc Ba (space group Im-3m)", "change_of_net_moment_muB": 0.0}, "ground_state": {"method": "r²SCAN", "program": "dft", "energy_above_hull_meV_per_atom": 61, "magnetic_order": "none"}, "notes_on_the_results": {"notes": ["Relaxing moves the nearest atoms: 9 Se by 0.02 Å outwards on average; 3 Mo by under 0.01 Å.", "A learned potential (PET-OMat) gave DFT its first guess, and found no other low minimum by pushing the atoms around this vacancy."]}, "run_times": {"this_property": ["The learned potential PET-OMat, relaxations of a supercell with a vacancy (55 atoms, 1 defect position): 22 s on 16 vCPUs (Intel Xeon).", "r²SCAN relaxation in a fixed cell, 2 runs (18 k-points, 5 steps): 88 s (56 atoms) and 1.7 min (55 atoms) on 16 vCPUs.", "r²SCAN single point, 4 runs (55 atoms): from 35 s (18 k-points) to 3.0 min (18 k-points, spin-polarised) on 16 vCPUs, summing to 8.9 min.", "r²SCAN single point, 2 runs (14 atoms): 17 s (72 k-points) and 2.1 min (560 k-points) on 4 vCPUs.", "Together these used 3.5 vCPU-hours.", "Its runs, timed or not, include those on the perfect crystal, but not any shared ones behind its element's energy."]}}